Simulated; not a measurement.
{"formula": "CsI", "space_group": "Fm-3m", "property": "Seebeck coefficient against doping and temperature", "of": {"carriers": "electrons"}, "method": {"name": "Boltzmann equation at a constant relaxation time, on HSE06's bands with spin–orbit coupling, as our own script fitted them to its levels and r²SCAN's", "program": "The DFT code and BoltzTraP2 26.3.1", "known_error": "In our only tests with gaps over 1 eV in r²SCAN, on three oxides and TiCoSb, whose gaps reach 2.2 eV, it fell short of all 14 measured coefficients, typically by a third."}, "notes": ["BoltzTraP2 interpolated the bands from 52 k-points that symmetry leaves distinct, and misses further points near the edges by about 1 meV.", "Each mass is that of one parabolic band with as many electrons and the same conductivity or Seebeck coefficient.", "While one sign of carrier conducts, the coefficient depends on how the relaxation time changes with energy, and not on its length. The second set of values has scattering in proportion to the density of states, which in doped crystals missed measurements by more, nearly always falling short, and sometimes had the wrong sign.", "Doping only moves the Fermi level in the static crystal's bands, which is crude at 10²¹ per cm³. Phonon drag and polarons are left out, and whether the crystal can be so doped or so heated isn't calculated.", "The remaining notes are on the crystal's structure and ground state.", "A real form can lie above another if it is made at high pressure or temperature. DFT can also misrank two forms, as r²SCAN puts rutile above anatase, and hcp Co above bcc.", "The gap of a halide in r²SCAN+rVV10 is typically 25 to 35% too narrow, by our tests.", "With spin–orbit coupling a gap in r²SCAN+rVV10 is usually too narrow, so it needn't be nearer the real one than the gap without."], "caution": "Some of these results are doubtful; see the notes after them.", "structure": {"cell": {"a": 7.674}, "sites": [["Cs", "4a", 0, 0, 0], ["I", "4b", 0.5, 0.5, 0.5]], "relaxed_in": "r²SCAN+rVV10", "starting_structure": "a calculated one from the Materials Project"}, "values": {"net_doping_per_cm3": [1e+18, 1e+19, 1e+20, 1e+21], "seebeck_coefficient_microvolt_per_K": {"300 K": [-356, -171, -50, null], "600 K": [-450, -257, -104, null], "900 K": [-519, -325, -164, null]}, "seebeck_coefficient_with_scattering_by_density_of_states_microvolt_per_K": {"300 K": [-307, -130, -29, null], "600 K": [-396, -205, -52, null], "900 K": [-447, -252, -78, null]}, "conductivity_over_relaxation_time_1e18_per_ohm_m_s": {"300 K": [0.08, 0.79, 7.2, null], "600 K": [0.076, 0.76, 7.0, null], "900 K": [0.072, 0.72, 6.7, null]}, "fermi_level_above_the_conduction_band_bottom_eV": {"300 K": [-0.04, 0.03, 0.21, null], "600 K": [-0.14, -0.01, 0.2, null], "900 K": [-0.26, -0.08, 0.16, null]}, "conductivity_mass_in_electron_masses": {"300 K": [0.35, 0.36, 0.39, null], "600 K": [0.37, 0.37, 0.4, null], "900 K": [0.39, 0.39, 0.42, null]}, "seebeck_mass_in_electron_masses": {"300 K": [0.34, 0.35, 0.37, null], "600 K": [0.36, 0.36, 0.41, null], "900 K": [0.41, 0.41, 0.5, null]}, "highest_power_factor_over_relaxation_time_1e10_W_per_m_K2_s": {"300 K": 6.8, "600 K": 25, "900 K": 51}, "doping_at_that_power_factor_per_cm3": {"300 K": 7e+20, "600 K": 7e+20, "900 K": 8e+20}, "seebeck_coefficient_at_that_power_factor_microvolt_per_K": {"300 K": -43, "600 K": -79, "900 K": -108}, "with_a_coefficient_of_at_least_100_microvolt_per_K": {"highest_power_factor_over_relaxation_time_1e10_W_per_m_K2_s": {"300 K": 2.4, "600 K": 7.8}, "doping_at_that_power_factor_per_cm3": {"300 K": 2e+19, "600 K": 1e+20}, "seebeck_coefficient_at_that_power_factor_microvolt_per_K": {"300 K": -129, "600 K": -101}}, "gap_of_these_bands_eV": 4.65}, "ground_state": {"method": "r²SCAN+rVV10", "program": "dft", "energy_above_hull_meV_per_atom": 41, "magnetic_order": "none"}, "notes_on_the_results": {"notes": ["The bands are r²SCAN's, corrected by a fit to HSE06's own levels at 56 k-points. Near the edges the fit misses a point that is left out of it by about 1 meV, on average.", "The bands have a gap of 4.65 eV, against a gap of 4.26 eV in r²SCAN with spin–orbit coupling.", "Within 0.3 eV of their bottom, the conduction bands have minima at Γ (one valley).", "A null Seebeck coefficient at one doping is where the Fermi level would lie over 0.5 eV beyond the gap, which wasn't calculated.", "The highest power factor is sought among the dopings of 10¹⁷ to 10²¹ per cm³ that give the coefficient the carriers' own sign, and leave the Fermi level within 0.5 eV of the gap. At 300, 600 and 900 K it is still rising at one of those limits. At 300 and 600 K its coefficient is under 100 μV/K in size, so the carriers' own conduction of heat would leave a poor thermoelectric.", "The remaining notes are on the crystal's structure and ground state.", "The crystal lies 41 meV per atom above another structure of this formula, a measured one (COD 9008790) in space group Pm-3m."]}, "run_times": {"this_property": ["r²SCAN single point, 2 runs (2 atoms): 4 s (5×5×5 k-mesh) and 4 s (7×7×7 k-mesh) on 4 vCPUs (AMD EPYC).", "r²SCAN single point with band energies, 2 runs (2 atoms, 5×5×5 k-mesh): 5 s (bands at 2 k-points) and 6 s (bands at 29 k-points) on 4 vCPUs.", "r²SCAN+SOC single point with band energies, 4 runs (2 atoms, 5×5×5 k-mesh): from 6 s (bands at 10 k-points) to 16 s (bands at 51 k-points) on 4 vCPUs (AMD EPYC), summing to 41 s.", "Gaussian-process model of a hybrid's correction to the bands, 3 runs: 1 s each on 4 vCPUs (AMD EPYC), summing to 3 s.", "HSE06+SOC single point with band energies, 2 runs (2 atoms, 4×4×4 k-mesh, light settings): 22 s (bands at 20 k-points) and 29 s (bands at 28 k-points) on 16 vCPUs (AMD EPYC).", "BoltzTraP2, band interpolation and Boltzmann transport (2 atoms, 5 bands, 52 irreducible k-points): 5 s on 4 vCPUs (AMD EPYC).", "BoltzTraP2, band interpolation and search for valleys (2 atoms, 5 bands, 52 irreducible k-points): 3 s on 4 vCPUs (AMD EPYC).", "Together these used 18 vCPU-minutes."]}}